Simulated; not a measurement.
{"material": "amorphous Si₆₀Al₄₀ oxynitride with 5% N", "nominal_atomic_percent": {"Al": 14.51, "N": 3.19, "O": 60.53, "Si": 21.77}, "how_its_cells_were_made": "The learned potential PET-MAD-S 1.6 cooled 6 melts of about 102 atoms (starting temperature 3300 to 4300 K) at 74 to 95 K/ps, with its pressure corrected to DFT's, to 45% of their starting temperature, and then to 300 K in a few ps. VASP, in r²SCAN+rVV10 without spin, then relaxed each glass's atoms and volume at 0 K. Springs kept the hot anions from pairing. So fast a quench leaves more disorder than a real glass has, and the composition may really crystallise or unmix.", "cell": "Number 2 of 6. One cell's values scatter about the glass's.", "atoms_in_the_cell": {"Al": 15, "N": 3, "O": 62, "Si": 22}, "structure": {"method": "A learned potential's quench, last relaxed in r²SCAN+rVV10 by our DFT code.", "cubic_cell_side_angstrom": 11.025, "positions_angstrom": {"Al": [[10.7, 0.6, 10.09], [2.47, 7.15, 0.36], [4.9, 11.01, 0.17], [3.98, 0.65, 7.88], [4.21, 9.25, 9.19], [10.91, 8.59, 0.15], [8.68, 2.64, 2.77], [5.03, 7.52, 6.7], [1.32, 9.02, 2.87], [10.9, 5.3, 9.86], [9.89, 7.62, 8.1], [1.4, 7.36, 8.85], [5.12, 9.41, 3.04], [8.99, 8.74, 2.52], [0.92, 0.47, 6.98]], "N": [[6.55, 7.38, 5.75], [0.03, 6.07, 8.17], [9.54, 3.03, 4.35]], "O": [[3.41, 1.32, 3.51], [2.83, 8.15, 9.66], [1.72, 7.91, 7.0], [9.71, 4.16, 6.84], [7.64, 9.66, 6.48], [3.41, 0.53, 0.9], [5.1, 9.17, 10.8], [10.86, 1.16, 5.84], [7.93, 1.11, 2.41], [3.9, 8.44, 5.7], [7.04, 7.27, 0.02], [9.53, 7.77, 1.06], [1.11, 8.12, 4.35], [9.32, 5.92, 10.34], [5.92, 4.02, 7.27], [1.31, 6.28, 10.36], [8.26, 8.01, 8.46], [10.51, 9.6, 2.7], [9.52, 3.26, 1.38], [6.3, 5.91, 3.49], [7.31, 10.46, 8.91], [2.48, 6.17, 1.84], [6.67, 0.63, 0.04], [8.22, 7.95, 4.04], [9.06, 1.09, 10.04], [0.26, 1.46, 0.64], [5.26, 1.41, 7.02], [10.61, 10.32, 0.37], [1.38, 8.4, 1.14], [7.65, 2.62, 6.21], [5.29, 4.83, 9.62], [4.4, 6.72, 0.13], [5.56, 10.78, 1.94], [8.18, 5.75, 1.78], [3.37, 9.7, 2.99], [5.64, 8.63, 8.08], [0.43, 0.24, 8.62], [6.24, 9.76, 4.29], [3.49, 3.75, 8.12], [5.86, 4.79, 1.12], [10.96, 8.35, 9.42], [10.39, 1.11, 3.03], [3.23, 3.91, 3.02], [2.47, 1.5, 7.35], [1.7, 10.31, 5.9], [7.86, 9.67, 1.62], [6.98, 2.09, 8.79], [3.39, 4.25, 0.38], [1.44, 10.85, 2.4], [0.46, 5.9, 5.57], [8.17, 5.2, 5.19], [1.22, 2.56, 4.13], [3.34, 3.16, 5.51], [10.24, 8.1, 6.43], [1.07, 3.85, 1.58], [0.02, 3.63, 10.22], [1.19, 3.8, 6.97], [7.2, 3.52, 2.96], [5.49, 8.02, 2.12], [4.35, 6.17, 7.5], [3.41, 9.95, 7.69], [4.42, 0.08, 9.49]], "Si": [[2.49, 4.58, 1.74], [7.29, 6.4, 4.65], [4.76, 4.75, 8.09], [10.78, 1.93, 4.44], [6.88, 4.91, 2.34], [2.61, 3.1, 6.95], [4.73, 5.06, 0.05], [10.93, 0.13, 1.84], [7.57, 0.86, 9.63], [8.48, 6.6, 0.46], [0.54, 7.52, 5.72], [7.14, 0.07, 1.61], [2.8, 2.74, 4.04], [0.07, 4.97, 6.87], [8.73, 3.71, 5.63], [7.17, 8.84, 5.17], [2.69, 9.18, 6.43], [6.45, 2.48, 7.29], [3.03, 0.21, 2.41], [7.25, 9.15, 7.99], [10.94, 3.11, 0.72], [5.62, 7.82, 0.56]]}}, "density": {"method": "The volume that VASP's r²SCAN+rVV10 gave after the learned potential's quench.", "known_error": "It was 4% from the measured density (root mean square) in 45 oxide glasses and dense films.", "g_per_cm3": 2.55}, "thermal_conductivity": {"method": "Calculated by the harmonic theory of Allen and Feldman, in r²SCAN+rVV10 without spin, by our plane-wave PAW DFT code. That relaxed the cell's atoms again at its volume, to 0.003 eV/Å, and found its force constants by perturbation theory, at 500 eV and Γ. They were interpolated to 4×4×4 wavevectors, with the long-ranged forces of the Born charges. A mode's diffusivity sums its couplings to the others by the heat flux, and we gave that sum's delta function a Gaussian's standard deviation of 1.5 meV, which is four spacings of the lower half of the modes. The modes have Bose–Einstein statistics, and the structure is frozen at every temperature. Anharmonicity, the long free paths of sound waves, any electrons' heat and a film's interfaces are left out.", "known_error": "It usually reads low, and it failed its check on films. For about 55 bulk oxide glasses at room temperature, it gave a median 0.8 of the measured value, and 0.65 to 1.1 for eight in ten. About a quarter of those were measured as diffusivities, which we multiplied by our own heat capacities. For 19 oxide and nitride films the median was 0.8 too, but that range was 0.5 to 1.6, and it predicted the changes between one laboratory's films no better than assuming none. In–Zn and In–Ga–Zn oxides read 0.45 to 0.75, and no oxide of Hf or Zr could be checked. Other temperatures are nearly unchecked, and the cold values can be much lower still, as Si₃N₄'s was at 100 K.", "at_300_k_w_per_m_k": 1.03, "along_x_y_and_z_at_300_k_w_per_m_k": [1.04, 1.04, 1.01], "by_temperature_w_per_m_k": {"100 K": 0.453, "150 K": 0.669, "200 K": 0.827, "250 K": 0.943, "300 K": 1.03, "400 K": 1.15, "500 K": 1.22, "600 K": 1.26}}, "dielectric_response": {"method": "Perturbation theory in r²SCAN+rVV10 by our DFT code, on a shifted 2×2×2 mesh, with the ions' part from the harmonic modes at Γ. One soft mode can dominate that part in a cell.", "known_error": "These weren't themselves checked against measurements. In 356 oxide cells both constants were a median 2% above those of a method in VASP, whose static constant erred by about 25% against measured oxides. That one was 1.6 to 1.8 times too high for five of nine films with much La or Zr, and only 0.4 to 0.6 of the four highest measured constants, those of Nb₂O₅, SrTa₂O₆, LaLuO₃ and a bismuth borate.", "electronic_dielectric_constant": 2.43, "static_dielectric_constant": 5.24, "mean_born_charges_e": {"Al": 2.71, "N": -1.99, "O": -1.69, "Si": 3.2}}, "run_times": ["r²SCAN+rVV10 relaxation, perturbation theory with a field and Allen–Feldman sums in our DFT code (102 atoms): 424 s on 16 vCPUs (AMD EPYC)."]}